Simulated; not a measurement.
{"formula": "C12N2Br2F8", "space_group": "P2_1/c", "property": "Bader charges", "method": {"name": "r²SCAN+rVV10, with Bader's analysis of the density", "program": "our DFT code", "known_error": "In our tests on over 100 crystals, our DFT code's and VASP's mean charges of an element differed by 0.01 e in the median, and by about 0.3 e at most, in perchlorates, where our DFT code's match a calculation with all the electrons."}, "notes": ["Sites are numbered by element in the order of the structure's list, and are given only where an element's atoms differ by 0.05 e or more.", "A Bader charge is not an oxidation state: in a salt it's usually smaller, and in an alloy it also counts how the atoms share the space.", "Our own script averages the atoms' charges, and gives any maximum of the density on a bond between two like atoms of a non-metal or metalloid to those atoms.", "The remaining notes are on the crystal's structure and ground state.", "In a crystal of molecules, the gap in r²SCAN+rVV10 was typically 35 to 45% narrower than by G₀W₀ in our tests."], "values": {"mean_charges_e": {"C": 0.52, "N": -0.48, "Br": 0.07, "F": -0.67}, "charges_of_unlike_sites_e": {"C1": 0.53, "C2": 0.65, "C3": 0.63, "C4": 0.65, "C5": 0.64, "C6": 0.0}, "mean_basin_volumes_Å3": {"C": 8.2, "N": 12.8, "Br": 33.5, "F": 14.4}}, "structure": {"cell": {"a": 10.051, "b": 7.543, "c": 8.601, "beta": 106.94}, "sites": [["C", "4e", 0.1179, 0.0269, 0.1944], ["C", "4e", 0.1593, 0.64, 0.7655], ["C", "4e", 0.1751, 0.176, 0.2882], ["C", "4e", 0.2513, 0.6544, 0.9198], ["C", "4e", 0.2686, 0.1611, 0.4409], ["C", "4e", 0.3081, 0.5046, 0.0088], ["N", "4e", 0.0271, 0.0663, 0.0428], ["Br", "4e", 0.4369, 0.5265, 0.2132], ["F", "4e", 0.1117, 0.7104, 0.188], ["F", "4e", 0.1389, 0.1625, 0.7295], ["F", "4e", 0.286, 0.6848, 0.4826], ["F", "4e", 0.3209, 0.192, 0.0219]], "relaxed_in": "r²SCAN+rVV10", "starting_structure": "a measured one from the Crystallography Open Database"}, "ground_state": {"method": "r²SCAN+rVV10", "program": "our DFT code", "energy_above_hull_meV_per_atom": 355, "magnetic_order": "none"}, "run_times": {"this_property": ["Our DFT code, r²SCAN+rVV10 single point with Bader charges (48 atoms, 72 k-points): 41 s on 16 vCPUs (Intel Xeon)."]}}